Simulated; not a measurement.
{"formula": "YOF", "space_group": "Pnma", "property": "point defect", "of": {"defect": "Hf on Y's site"}, "method": {"name": "HSE06 supercell at one k-point, with the atoms held where r²SCAN left them after a search in PBEsol, and corrected for its size", "program": "VASP 6.6.1, with our DFT code for the band gap and the permittivities, and pydefect 0.10.1 for the correction"}, "notes": ["Charges from +1 to −3 were calculated, in a supercell of 96 atoms whose images lie 11.0 Å apart. There, at one mean-value k-point, away from Γ, VASP relaxed 21 defect structures with PBEsol, and then, with r²SCAN, the best at each charge that the defect held. A relaxation stops, often at its first step in the second functional, once it is predicted to gain under 4 meV more in the first or 8 meV in the second, and that gain is counted. One that runs out of steps may have up to 50 meV left. The size correction (after Kumagai and Oba) uses a static permittivity of 8.4 to 13.8 by axis.", "VASP then ran HSE06 on five of the defect's structures and on the perfect cell, with the atoms held. Those are the states that were stable in r²SCAN or might become so, with any other spin that lay lowest in PBEsol but that neither of the two could hold, and the hybrid hasn't tested any other charge. The valence-band top is the perfect cell's highest level, moved by r²SCAN's step from its k-point to the true top, and the gap of 6.7 eV is HSE06's by our DFT code.", "Each charge's spin was chosen at a k-point that splits degenerate levels, and in PBEsol unless another came close there, so a higher one may be the true one. Only the nearest neighbours are listed, so longer bonds may be left out.", "Spin–orbit coupling is left out, though it is strong in the 5d shell of Hf, so any level or spin that involves that shell is less sure.", "The remaining notes are on the crystal's structure and ground state.", "The gap in r²SCAN is typically 20 to 30% too narrow, by our tests."], "caution": "Some of these results are doubtful; see the notes after them.", "structure": {"cell": {"a": 10.961, "b": 3.697, "c": 4.064}, "sites": [["Y", "4c", 0.1014, 0.25, 0.2467], ["O", "4c", 0.0165, 0.25, 0.7449], ["F", "4c", 0.2736, 0.25, 0.5884]], "relaxed_in": "r²SCAN", "starting_structure": "a calculated one from the Alexandria database"}, "values": {"host_band_gap_eV": 6.66, "stable_charges": null, "transition_levels": [{"charges": "+1/-1", "above_valence_band_eV": null, "below_conduction_band_eV": null}, {"charges": "-1/-2", "above_valence_band_eV": null, "below_conduction_band_eV": null}, {"charges": "-2/-3", "above_valence_band_eV": null, "below_conduction_band_eV": null}]}, "ground_state": {"method": "r²SCAN", "program": "our DFT code", "energy_above_hull_meV_per_atom": 19, "magnetic_order": "none"}, "notes_on_the_results": {"notes": ["The study in r²SCAN has these doubts. At a charge of −1, but for the move of the conduction-band bottom to HSE06's, electrons are bound hardly more deeply than in the perfect crystal, if at all, and may lie on the host. So that charge isn't counted. Whether a charge more negative than +1 is stable isn't known, since that turns on an energy that this method can't give. The hybrid ran only on its structures, so a level beside a charge of −1 isn't settled here either.", "As the Fermi level rises through the gap, the defect's charge seems to go from +1 to −1, then −2, then −3. (+1/−1) isn't settled, and came out 5.71 eV above the valence-band top and 0.95 eV below the conduction-band bottom. It takes more than one electron at once (negative U), and there the charge 0 lies 0.24 eV higher. (−1/−2) isn't settled, and came out 6.10 eV above the valence-band top and 0.56 eV below the conduction-band bottom. (−2/−3) isn't settled, and came out 6.49 eV above the valence-band top and 0.17 eV below the conduction-band bottom.", "Counting from the valence-band top, the study from r²SCAN's energies, in the same gap, has (+1/−1) at 5.61 eV; (−1/−2) at 5.97 eV; (−2/−3) at 6.42 eV. Not all of that study's levels are settled.", "At a charge of +1, it has 4 O at 2.06 to 2.10 Å and 3 F at 2.22 to 2.25 Å, where Y had 4 O at 2.23 to 2.26 Å and 3 F at 2.34 to 2.39 Å. At a charge of −1, it has 4 O at 2.03 to 2.23 Å and 2 F at 2.30 to 2.35 Å, where Y had 4 O at 2.23 to 2.26 Å and 3 F at 2.34 to 2.39 Å (of which 1 F is now 4.31 Å away), and one F atom has moved 2.0 Å away from the defect's site. At a charge of −2, with one unpaired electron and 51% of the atoms' spin on one Hf and one Y, it has 4 O at 2.04 to 2.32 Å and 2 F at 2.28 to 2.39 Å, where Y had 4 O at 2.23 to 2.26 Å and 3 F at 2.34 to 2.39 Å (of which 1 F is now 4.22 Å away), and one F atom has moved 2.0 Å away from the defect's site. At a charge of −3, it has 4 O at 2.05 to 2.47 Å and 2 F at 2.29 to 2.36 Å, where Y had 4 O at 2.23 to 2.26 Å and 3 F at 2.34 to 2.39 Å (of which 1 F is now 4.19 Å away), and one F atom has moved 2.0 Å away from the defect's site.", "At a charge of −3 at least one starting structure didn't settle, or rearranged the whole cell, and is left out. Where Hf has a partly filled d or f shell, its levels are less sure, since its structures and spins come from semilocal functionals, and a hybrid too can misplace such a shell. That near the conduction-band bottom, and at so high a charge, (−2/−3) may not lie in the gap at all, given the error of the correction for the cell's size.", "HSE06 often makes so wide a gap too narrow, by a few tenths of an eV or, in the widest, by over 2 eV, so levels may lie further from one edge or both than is given, and one just inside the true gap may be missed.", "The remaining notes are on the crystal's structure and ground state.", "The crystal lies 19 meV per atom above another structure of this formula, a measured one (COD 2106385) in space group R-3m."], "on_the_method": {"known_error": "Twenty donors' levels were 0.13 eV from measured ones on average, but the eight deeper than 0.1 eV were 0.3 off and the worst 1.2."}}, "run_times": {"this_property": ["Our DFT code, r²SCAN single point (12 atoms, 60 k-points): 7 s on 4 vCPUs (AMD EPYC).", "Our DFT code, HSE06 single point (12 atoms, 36 k-points): 25 s on 16 vCPUs (AMD EPYC).", "Our DFT code, r²SCAN single point with band energies (12 atoms, 120 k-points, bands at 4 k-points): 13 s on 4 vCPUs (AMD EPYC).", "Our DFT code, r²SCAN DFPT Γ-point phonons, permittivity and Born charges with their ground state (12 atoms, 60 k-points, further k-points of its own for the field's response): 19 s on 16 vCPUs (AMD EPYC).", "pydefect, finite-size charge corrections, 27 runs: 2 to 3 s each on 4 vCPUs, summing to 58 s.", "Its runs, timed or not, include those on the perfect crystal, and the semilocal search for the defect's structures."]}}